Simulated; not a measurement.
{"formula": "Cs4PoS", "space_group": "P4/mmm", "property": "effective masses", "method": {"name": "r²SCAN+rVV10 without spin–orbit coupling or phonons, as the bare bands' conductivity masses, averaged over each edge's carriers at 300 K", "program": "The DFT code and BoltzTraP2 26.3.1"}, "notes": ["A carrier's mass is the harmonic mean over directions.", "The distance to the next band is the least at one k-point, among the states within 0.1 eV of the edge.", "Spin–orbit coupling on its heavy atoms can change the masses markedly.", "Spin–orbit coupling splits a degenerate valence top, and can make the holes' density-of-states mass lighter.", "The remaining notes are on the crystal's structure and ground state.", "Nearly all the compounds of Po from which the hull is built are copies of like elements' compounds, so a missing competing phase is likelier than usual.", "Without spin–orbit coupling, the gap in r²SCAN+rVV10 of a compound of Pb, Bi or Po can be far wider than the real one, as it is in PbTe and Bi₂Te₃.", "With spin–orbit coupling a gap in r²SCAN+rVV10 is usually too narrow, so it needn't be nearer the real one than the gap without."], "caution": "Some of these results are doubtful; see the notes after them.", "structure": {"cell": {"a": 5.968, "c": 8.748}, "sites": [["Cs", "4i", 0, 0.5, 0.2747], ["Po", "1a", 0, 0, 0], ["S", "1d", 0.5, 0.5, 0.5]], "relaxed_in": "r²SCAN+rVV10", "starting_structure": "a guess, made by putting other elements into another crystal's structure, with its cell estimated from like compounds, by learned potentials and a fit to DFT's volumes"}, "values": {"electron_mass_mₑ": 0.35, "electron_masses_by_direction_mₑ": {"in the ab plane": 0.37, "along c": 0.31}, "electron_density_of_states_mass_mₑ": 0.34, "effective_density_of_conduction_states_at_300_K_per_cm3": 5.1e+18, "conduction_bottom_at": "Γ", "distance_to_the_next_conduction_band_eV": 0.64, "hole_mass_mₑ": 3.3, "hole_masses_by_direction_mₑ": {"in the ab plane": 4.0, "along c": 2.4}, "hole_density_of_states_mass_mₑ": 5.0, "effective_density_of_valence_states_at_300_K_per_cm3": 2.8e+20, "valence_top_at": "Γ", "distance_to_the_next_valence_band_eV": 0.0}, "ground_state": {"method": "r²SCAN+rVV10", "program": "dft", "energy_above_hull_meV_per_atom": 43, "magnetic_order": "none"}, "notes_on_the_results": {"notes": ["Two bands meet at the valence top, to within 5 meV."], "on_the_method": {"known_error": "We have no test on bands as narrow as its holes', whose masses depend strongly on the functional, and whose real carriers often hop as small polarons."}}, "run_times": {"this_property": ["r²SCAN+rVV10 single point with band energies, 2 runs (6 atoms, 36 k-points): 22 s (bands at 30 k-points) and 23 s (bands at 41 k-points) on 4 vCPUs (Intel Xeon).", "r²SCAN+rVV10 single point with band energies, 3 runs (6 atoms, 36 k-points): from 12 s (bands at 167 k-points) to 22 s (bands at 320 k-points) on 16 vCPUs (Intel Xeon), summing to 53 s.", "BoltzTraP2, band interpolation and Boltzmann transport (6 atoms, 7 bands, 218 irreducible k-points): 4 s on 4 vCPUs (AMD EPYC).", "Together these used 17 vCPU-minutes."]}}